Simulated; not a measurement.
{"formula": "Sr2MnSnO6", "space_group": "Fm-3m", "property": "refractive index and optical absorption", "method": {"name": "r²SCAN+U by independent particles, moved to HSE06's gap, without excitons, local fields, phonons or spin–orbit coupling", "program": "dft", "known_error": "We have no test on magnets, and in our tests on 54 other crystals with direct gaps over 1.2 eV, it missed the refractive index measured below the gap by 3% on average."}, "notes": ["In a magnet one shift for all transitions is crude, and those within an ion's own shell, which colour many such crystals, are missing.", "The onsets share the error of HSE06's gap. In our tests on 44 magnetic insulators of 3d metals, HSE06 missed the measured gap, mostly an edge of absorption, by 0.7 eV on average, and was usually too wide.", "The remaining notes are on the crystal's structure and ground state.", "In our tests on oxides, the gap in r²SCAN with a U missed measured ones by 0.5 eV on average, and was about as often too wide as too narrow.", "r²SCAN+U can choose the wrong magnetic order, or give one to a crystal that really has none."], "caution": "Some of these results are doubtful; see the notes after them.", "structure": {"cell": {"a": 7.855}, "sites": [["Sr", "8c", 0.25, 0.25, 0.25], ["Mn", "4a", 0, 0, 0], ["Sn", "4b", 0.5, 0.5, 0.5], ["O", "24e", 0.2416, 0, 0]], "relaxed_in": "r²SCAN+U (U = 1.7 eV on Mn)", "starting_structure": "a calculated one from the Materials Project"}, "values": {"refractive_index_at_long_wavelengths": 2.19, "electronic_permittivity": 4.78, "refractive_index_at_589_nm": 2.3, "abbe_number": null, "onset_of_direct_absorption_at_1_per_μm_eV": 3.15, "onset_above_band_gap_eV": 1.08, "onset_of_direct_absorption_at_10_per_μm_eV": 3.62, "direct_absorption_at_589_nm_per_μm": 0, "efficiency_of_an_ideal_solar_cell_0.5_μm_thick_by_direct_absorption_percent": 3.0}, "ground_state": {"method": "r²SCAN+U", "program": "dft", "energy_above_hull_meV_per_atom": 41, "magnetic_order": "antiferromagnetic"}, "notes_on_the_results": {"notes": ["Every transition is moved up by 1.03 eV, which makes the least direct gap 2.20 eV, as in HSE06. The band gap in HSE06 is 2.07 eV, and without phonons nothing is absorbed between the two.", "The transition across r²SCAN+U's least direct gap is forbidden or nearly so: its Kane energy 2|p|²/m is under 0.01 eV. The first transition at that point whose mean Kane energy is 1 eV or more lies 1.10 eV higher.", "Direct absorption that is under 1 per μm, but can still matter in a thick piece, begins at the least direct gap of 2.20 eV.", "The polarisations' onsets lie close together: their spread, from where one reaches 1 per μm to where all do, is 0.01 eV.", "Up to 9 eV, the mean ε₂, smoothed by 0.1 eV, has peaks of 5.8 at 4.1 eV, 5.7 at 6.0 eV and 3.1 at 7.7 eV.", "The index rises by 0.1042 from 656 to 486 nm, for an Abbe number of 12.5, which doesn't count, since the crystal absorbs at or near those wavelengths.", "Sunlight (AM1.5G) offers 13.1 mA/cm² above the band gap of 2.07 eV, of which a film 500 nm thick on a mirror, with no reflection at its front, absorbs 1.9 by direct transitions. With only the radiative loss of a perfect absorber with that gap, a film's efficiency would be 3.0%.", "The order of its spins splits polarisations that the given structure makes alike, so the spread of the onsets is unsure, and the birefringence may owe something to that order."]}, "run_times": {"this_property": ["HSE06 single point (20 atoms, 32 k-points, spin-polarised): 26 s on 16 vCPUs (AMD EPYC).", "r²SCAN+U single point with independent-particle optics (20 atoms, 216 k-points, 170 bands, k·p interpolation between the k-points, spin-polarised): 73 s on 16 vCPUs (AMD EPYC).", "r²SCAN+U single point with independent-particle optics (20 atoms, 216 k-points, 1 k-point for the optics, 56 empty bands, spin-polarised): 27 s on 16 vCPUs (AMD EPYC).", "Together these used 34 vCPU-minutes."]}}